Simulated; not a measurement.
{"formula": "Hf4AlSi", "space_group": "I422", "property": "relaxed structure and formation energy", "method": {"name": "r²SCAN", "program": "dft", "known_error": "On alloys and other crystals with few anions or none in our tests, it missed measured formation enthalpies by 0.05 eV per atom and volumes by 1.5% on average. Its competing phases and elements may have used any of our builds. Put on one zero, their energies agreed within 0.13 meV per atom in nine of ten, but about one magnetic run in fifty ended in another state."}, "notes": ["A learned potential took the relaxation's first steps, and DFT finished it. No distortion of lower symmetry was looked for, except any that an order of spins or orbitals brings, so the crystal may be unstable against one.", "The values with spin–orbit coupling rest on a further run, with no atom moved. All the others leave it out.", "The hull is built from a list of measured and predicted phases of these elements, in the same method. Most of those were relaxed by a learned potential and then loosely by DFT, which in a few left the potential's cell as it was.", "In our tests the cohesive energies of 22 transition metals missed by 0.4 eV per atom on average, and a compound carries its elements' errors in proportion.", "The states at the Fermi level are averaged over about 0.1 eV.", "The formation energy is relative to hcp Hf, fcc Al and diamond Si.", "Our list of phases has no other structure of this formula, so none was compared.", "The relaxed crystal is itself among the listed phases, one from the Materials Project."], "structure": {"cell": {"a": 6.671, "c": 5.217}, "sites": [["Hf", "8j", 0.1541, 0.6541, 0.25], ["Al", "2a", 0, 0, 0], ["Si", "2b", 0, 0, 0.5]], "relaxed_in": "r²SCAN", "before_relaxation": {"source": "a calculated one from the Materials Project", "space_group": "I422", "cell": {"a": 6.659, "c": 5.215}, "sites": [["Hf", "8j", 0.1541, 0.6541, 0.25], ["Al", "2a", 0, 0, 0], ["Si", "2b", 0, 0, 0.5]]}}, "values": {"formation_energy_eV_per_atom": -0.558, "energy_above_hull_meV_per_atom": 10, "cohesive_energy_eV_per_atom": 6.18, "band_gap_eV": 0.0, "states_at_fermi_level_per_eV_per_atom": 0.62, "unenhanced_sommerfeld_coefficient_mJ_per_K2_per_mol_of_atoms": 1.45, "density_g_per_cm3": 11.0, "volume_Å3_per_atom": 19.35, "magnetic_order": "none", "formation_energy_with_spin_orbit_eV_per_atom": -0.56, "band_gap_with_spin_orbit_eV": 0.0, "states_at_fermi_level_with_spin_orbit_per_eV_per_atom": 0.62, "dimensions_of_bonding": 3, "is_polar": false, "nearest_neighbours_Å": {"Al–Si": 2.61, "Hf–Al": 2.84}, "neighbours": {"Hf": "2 Al at 2.84 Å, 2 Si at 2.84 Å and 11 Hf at 2.91 to 3.57 Å", "Al": "2 Si at 2.61 Å and 8 Hf at 2.84 Å", "Si": "2 Al at 2.61 Å and 8 Hf at 2.84 Å"}, "lowest_mixture_of_other_formulas": [{"formula": "Hf2Si", "space_group": "I4/mcm", "share_of_atoms": 0.5, "formation_energy_eV_per_atom": -0.789, "structure_is_from": "the Materials Project"}, {"formula": "Hf4Al3", "space_group": "P6/mmm", "share_of_atoms": 0.389, "formation_energy_eV_per_atom": -0.446, "structure_is_from": "the Materials Project"}, {"formula": "Hf", "share_of_atoms": 0.111}], "energy_above_that_mixture_meV_per_atom": 10}, "notes_on_the_results": {"notes": ["No lower state came from starting with parallel spins."]}, "run_times": {"relaxation_and_ground_state": ["The learned potential PET-MAD, first guess at the structure, which DFT may not use (6 atoms): 16 s on 4 vCPUs (AMD EPYC).", "r²SCAN single point, 5 runs (6 atoms): from 9 s (7×7×7 k-mesh, light settings) to 18 s (7×7×7 k-mesh, spin-polarised, light settings) on 4 vCPUs (AMD EPYC), summing to 66 s.", "r²SCAN relaxation (6 atoms, 7×7×7 k-mesh, 6 steps): 20 s on 4 vCPUs (AMD EPYC).", "r²SCAN relaxation (6 atoms, 768 k-points, 4 steps): 8 s on 16 vCPUs (AMD EPYC).", "r²SCAN single point with band energies (6 atoms, 360 k-points, bands at 216 k-points): 31 s on 4 vCPUs (AMD EPYC).", "r²SCAN single point with density of states (6 atoms, 6×6×6 k-mesh, 12×12×12 k-mesh for the density of states): 22 s on 4 vCPUs (AMD EPYC).", "r²SCAN+SOC single point with density of states (6 atoms, 6×6×6 k-mesh, 12×12×12 k-mesh for the density of states): 21 s on 16 vCPUs (AMD EPYC).", "Together these used 18 vCPU-minutes."]}}